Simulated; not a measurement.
{"formula": "C13H15ClN2O6", "space_group": "P2_1", "property": "refractive index and optical absorption", "method": {"name": "r²SCAN+rVV10 by independent particles, moved to HSE06's gap, without excitons, local fields, phonons or spin–orbit coupling", "program": "dft", "known_error": "In our tests on three crystals of molecules or rare-gas atoms the refractive index was 6 to 9% too high, partly because their relaxed cells are denser than the measured ones."}, "notes": ["Local fields, which are strong in a molecule or a molecular ion, would lower the index most along its bonds, and can halve the birefringence, though they hardly changed a carbonate's.", "The onsets rest on HSE06's gap, which is too narrow in such crystals, and leave out excitons, which lower a real edge and so take back much of that error, or reverse it. In our two tests, that gap lay 0.3 and 0.4 eV above the measured edge of absorption.", "The remaining notes are on the crystal's structure and ground state.", "In a crystal of molecules, the gap in r²SCAN+rVV10 was typically 35 to 45% narrower than by G₀W₀ in our tests."], "caution": "The crystal's structure or ground state is in some doubt; see the notes after the results.", "values": {"refractive_index_at_long_wavelengths": 1.74, "electronic_permittivity": 3.02, "refractive_index_at_589_nm": 1.8, "refractive_index_at_589_nm_by_polarisation": {"along b": 1.72, "at 32° from a": 1.78, "at 34° from c": 1.9}, "birefringence_at_long_wavelengths": 0.146, "birefringence_at_589_nm": 0.179, "abbe_number": 11, "onset_of_direct_absorption_at_1_per_μm_eV": 2.97, "onset_above_band_gap_eV": 0.0, "onset_of_direct_absorption_at_10_per_μm_eV": 3.1, "direct_absorption_at_589_nm_per_μm": 0, "efficiency_of_an_ideal_solar_cell_0.5_μm_thick_by_direct_absorption_percent": 4.5}, "structure": {"cell": {"a": 5.069, "b": 10.542, "c": 13.022, "beta": 92.07}, "sites": [["C", "2a", 0.0385, -0.0048, 0.0631], ["C", "2a", 0.0667, 0.9556, 0.9633], ["C", "2a", 0.0704, 0.4472, 0.2236], ["C", "2a", 0.098, 0.5004, 0.1175], ["C", "2a", 0.1687, 0, 0.7215], ["C", "2a", 0.1581, 0.5826, 0.9115], ["C", "2a", 0.2328, 0.9147, 0.6308], ["C", "2a", 0.2573, 0.3418, 0.6424], ["C", "2a", 0.3258, 0.2067, 0.6681], ["C", "2a", 0.2895, 0.5878, 0.0953], ["C", "2a", 0.3224, 0.6267, 0.994], ["C", "2a", 0.4014, 0.7077, 0.5924], ["C", "2a", 0.3022, 0.1953, 0.4022], ["H", "2a", 0.0585, 0.3523, 0.6087], ["H", "2a", 0.0655, 0.6609, 0.3179], ["H", "2a", 0.0494, 0.3445, 0.2177], ["H", "2a", 0.2185, 0.887, 0.9472], ["H", "2a", 0.3029, 0.6211, 0.6161], ["H", "2a", 0.2683, 0.3973, 0.7134], ["H", "2a", 0.2479, 0.4667, 0.2708], ["H", "2a", 0.2105, 0.2844, 0.4244], ["H", "2a", 0.3409, 0.9951, 0.7742], ["H", "2a", 0.3284, 0.6779, 0.8129], ["H", "2a", 0.4022, 0.3795, 0.5906], ["H", "2a", 0.3256, 0.7351, 0.5163], ["H", "2a", 0.2414, 0.1211, 0.4547], ["H", "2a", 0.4167, 0.6279, 0.1551], ["H", "2a", 0.231, 0.1701, 0.3247], ["O", "2a", 0.2017, 0.9422, 0.5412], ["O", "2a", 0.1795, 0.6171, 0.8144], ["O", "2a", 0.3247, 0.8037, 0.6663], ["O", "2a", 0.3132, 0.2427, 0.9542], ["O", "2a", 0.4339, 0.2479, 0.1155], ["O", "2a", 0.5566, 0.1678, 0.6717], ["N", "2a", 0.124, 0.1299, 0.6911], ["N", "2a", 0.4627, 0.2104, 0.025], ["Cl", "2a", 0.237, 0.9331, 0.1612]], "relaxed_in": "r²SCAN+rVV10", "starting_structure": "a measured one from the Crystallography Open Database"}, "ground_state": {"method": "r²SCAN+rVV10", "program": "dft", "energy_above_hull_meV_per_atom": 309, "magnetic_order": "none"}, "notes_on_the_results": {"notes": ["Every transition is moved up by 0.80 eV, which makes the least direct gap 2.97 eV, as in HSE06. That is also its band gap.", "The transition across r²SCAN+rVV10's least direct gap, at Γ, is weak: its Kane energy 2|p|²/m is 0.21 eV, as a mean over polarisations. The first transition at that point whose mean Kane energy is 1 eV or more lies 2.40 eV higher.", "Some polarisation reaches 1 per μm at 2.97 eV, and at 3.16 eV all of them do, a spread of 0.19 eV. The first polarisation lies at 39° from a and the last at 42° from c, 85° apart.", "Up to 10 eV, the mean ε₂, smoothed by 0.1 eV, has 6 peaks, of which the lowest in energy and the most prominent are 1.4 at 3.2 eV, 2.3 at 4.0 eV, 3.1 at 5.5 eV and 2.4 at 6.4 eV.", "Sunlight (AM1.5G) offers 2.0 mA/cm² above the band gap of 2.97 eV, of which a film 500 nm thick on a mirror, with no reflection at its front, absorbs 1.8. With only the radiative loss of a perfect absorber with that gap, a film's efficiency would be 4.5%.", "The remaining notes are on the crystal's structure and ground state.", "The crystal's relaxation moved far from the starting structure."]}, "run_times": {"this_property": ["HSE06 single point with band energies (74 atoms, 20 k-points, bands at 6 k-points): 88 s on 32 vCPUs (Intel Xeon).", "r²SCAN+rVV10 single point with independent-particle optics (74 atoms, 36 k-points, 18-point k-mesh for the optics, 293 bands, k·p interpolation between the k-points): 2.1 min on 16 vCPUs (Intel Xeon).", "r²SCAN+rVV10 single point with independent-particle optics (74 atoms, 36 k-points, 1 k-point for the optics, 95 empty bands): 1.9 min on 16 vCPUs (Intel Xeon).", "Together these used 1.8 vCPU-hours."]}}